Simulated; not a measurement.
{"formula": "Ca3NF3", "space_group": "Pm-3m", "property": "dielectric response", "method": {"name": "r²SCAN perturbation theory, at 0 K", "program": "dft", "known_error": "In our tests against measurements, in r²SCAN, electronic permittivities of main-group and closed-shell compounds were typically 4% too high (65 crystals), and static ones under 20 were 4% off (85, mostly measured at room temperature)."}, "notes": ["The indices and the reflectance, at normal incidence, hold well below the gap and above the vibrations, and the polarisability is by Clausius and Mossotti's relation.", "Tensors have x along a and y in the plane of a and b, and a Born tensor is that of the atom at its site's listed position, with a row for each direction of the field.", "The listed frequencies are harmonic, at Γ and transverse, with each degenerate set given once. Stability away from Γ wasn't calculated.", "The remaining notes are on the crystal's structure and ground state.", "The gap in r²SCAN is typically 20 to 30% too narrow, by our tests."], "structure": {"cell": {"a": 4.78}, "sites": [["Ca", "3c", 0, 0.5, 0.5], ["N", "1b", 0.5, 0.5, 0.5], ["F", "3d", 0.5, 0, 0]], "relaxed_in": "r²SCAN", "starting_structure": "a calculated one, made by putting other elements into a structure from the Materials Project or the Crystallography Open Database and relaxing it with the learned potential PET-OMat"}, "values": {"static_permittivity": 10.6, "electronic_permittivity": 3.14, "ionic_permittivity": 7.51, "refractive_index": 1.77, "principal_refractive_indices": [1.771, 1.771, 1.771], "birefringence": 0.0, "reflectance_below_the_gap": 0.077, "electronic_polarisability_Å3_per_formula_unit": 10.9, "static_permittivity_tensor": [[10.6, 0, 0], [0, 10.6, 0], [0, 0, 10.6]], "electronic_permittivity_tensor": [[3.14, 0, 0], [0, 3.14, 0], [0, 0, 3.14]], "born_charges_e": [{"site": "Ca", "mean": 2.3, "tensor": [[2.98, 0, 0], [0, 1.95, 0], [0, 0, 1.95]]}, {"site": "N", "mean": -3.07}, {"site": "F", "mean": -1.27, "tensor": [[-0.63, 0, 0], [0, -1.6, 0], [0, 0, -1.6]]}], "infrared_active_frequencies_cm-1": [151, 255, 295, 378], "permittivity_that_each_adds": [0.24, 5.05, 0.57, 1.65], "other_optical_frequencies_cm-1": [142, 260], "highest_polar_longitudinal_frequency_cm-1": 548}, "ground_state": {"method": "r²SCAN", "program": "dft", "energy_above_hull_meV_per_atom": 33, "magnetic_order": "none"}, "notes_on_the_results": {"notes": ["Of the 7.51 that the ions add to the mean permittivity, 5.05 comes from the vibration at 255 cm⁻¹ (kinetic energy 62% F and 34% Ca) and 1.65 from that at 378 cm⁻¹ (85% N and 11% F). The lowest vibration that adds 0.1 or more is at 151 cm⁻¹ (88% F), and adds 0.24. The polar vibrations' mean frequency, weighted by what each adds and taken over inverse squares, is 266 cm⁻¹.", "The lowest optical vibration's kinetic energy is 81% Ca and 19% F, and the highest one's 85% N and 11% F.", "The structure's symmetry forbids piezoelectricity."]}, "run_times": {"this_property": ["r²SCAN DFPT Γ-point phonons, permittivity and Born charges with their ground state (7 atoms, 128 k-points, further k-points of its own for the field's response): 41 s on 4 vCPUs (Intel Xeon)."]}}